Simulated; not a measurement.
{"formula": "FeSbTe", "space_group": "P2_1/c", "property": "Bader charges", "method": {"name": "r²SCAN, with Bader's analysis of the density", "program": "our DFT code", "known_error": "In our tests on over 100 crystals, our DFT code's and VASP's mean charges of an element differed by 0.01 e in the median, and by about 0.3 e at most, in perchlorates, where our DFT code's match a calculation with all the electrons."}, "notes": ["A Bader charge is not an oxidation state: in a salt it's usually smaller, and in an alloy it also counts how the atoms share the space.", "Our own script averages the atoms' charges, and gives any maximum of the density on a bond between two like atoms of a non-metal or metalloid to those atoms.", "The values leave out spin–orbit coupling.", "The remaining notes are on the crystal's structure and ground state.", "A crystal with this formula and space group has been made, but this one began from another, predicted structure, and needn't have the same arrangement of atoms."], "caution": "The crystal's structure or ground state is in some doubt; see the notes after the results.", "structure": {"cell": {"a": 6.491, "b": 6.371, "c": 6.554, "beta": 114.84}, "sites": [["Fe", "4e", 0.2305, -0.0004, 0.2154], ["Sb", "4e", 0.1474, 0.1504, 0.8387], ["Te", "4e", 0.3518, 0.6341, 0.1273]], "relaxed_in": "r²SCAN", "starting_structure": "a guess, made by putting other elements into a known structure and scaling its cell"}, "values": {"mean_charges_e": {"Fe": 0.09, "Sb": 0.16, "Te": -0.25}, "mean_basin_volumes_Å3": {"Fe": 12.5, "Sb": 23.0, "Te": 25.9}}, "ground_state": {"method": "r²SCAN", "program": "our DFT code", "energy_above_hull_meV_per_atom": 111, "magnetic_order": "none"}, "notes_on_the_results": {"notes": ["The remaining notes are on the crystal's structure and ground state.", "Another structure of this formula, one from the Materials Project in space group P2_1/c too but with its atoms arranged differently, lies 28 meV per atom below the crystal.", "Without spin–orbit coupling, a narrow gap in r²SCAN of a compound of Sb, Te, Hg or Tl can be too wide as well as too narrow."]}, "run_times": {"this_property": ["Our DFT code, r²SCAN single point with Bader charges (12 atoms, 180 k-points): 80 s on 4 vCPUs (Intel Xeon)."]}}